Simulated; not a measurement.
{"formula": "KAl(SeO4)2", "space_group": "P-3", "property": "refractive index and optical absorption", "method": {"name": "r²SCAN by independent particles, moved to HSE06's gap, without excitons, local fields, phonons or spin–orbit coupling", "program": "dft", "known_error": "In our tests on 54 crystals with direct gaps over 1.2 eV, it missed the refractive index measured below the gap by 3% on average, while Abbe numbers were about a quarter too high, and absorption near the edge was often only half the measured."}, "notes": ["The remaining notes are on the crystal's structure and ground state.", "The gap in r²SCAN is typically 20 to 30% too narrow, by our tests."], "structure": {"cell": {"a": 4.891, "c": 8.192}, "sites": [["K", "1a", 0, 0, 0], ["Al", "1b", 0, 0, 0.5], ["Se", "2d", "1/3", "2/3", 0.2973], ["O", "2d", "1/3", "2/3", 0.1002], ["O", "6g", 0.0381, 0.3271, 0.3621]], "relaxed_in": "r²SCAN", "starting_structure": "a calculated one, made by putting other elements into a structure from the Materials Project or the Crystallography Open Database and relaxing it with the learned potential PET-OMat"}, "values": {"refractive_index_at_long_wavelengths": 1.65, "electronic_permittivity": 2.73, "refractive_index_at_589_nm": 1.67, "refractive_index_at_589_nm_by_polarisation": {"across c": 1.67, "along c": 1.66}, "birefringence_at_long_wavelengths": 0.01, "birefringence_at_589_nm": 0.011, "abbe_number": 56, "onset_of_direct_absorption_at_1_per_μm_eV": 6.49, "onset_above_band_gap_eV": 0.65, "onset_of_direct_absorption_at_10_per_μm_eV": 6.87, "direct_absorption_at_589_nm_per_μm": 0, "efficiency_of_an_ideal_solar_cell_0.5_μm_thick_by_direct_absorption_percent": 0.0}, "ground_state": {"method": "r²SCAN", "program": "dft", "energy_above_hull_meV_per_atom": 0, "magnetic_order": "none"}, "notes_on_the_results": {"notes": ["Every transition is moved up by 1.32 eV, which makes the least direct gap 6.01 eV, as in HSE06. The band gap in HSE06 is 5.85 eV, and without phonons nothing is absorbed between the two.", "The transition across r²SCAN's least direct gap, at Γ, is forbidden or nearly so: its Kane energy 2|p|²/m is under 0.01 eV. The first transition at that point whose mean Kane energy is 1 eV or more lies 0.75 eV higher.", "Direct absorption that is under 1 per μm, but can still matter in a thick piece, begins at the least direct gap of 6.01 eV.", "Some polarisation reaches 1 per μm at 6.40 eV, and at 6.73 eV all of them do, a spread of 0.33 eV. By axis, it is first reached at 6.40 eV across c and 6.73 eV along c.", "Up to 13 eV, the mean ε₂, smoothed by 0.1 eV, has 5 peaks, of which the lowest in energy and the most prominent are 2.3 at 7.8 eV, 2.5 at 8.4 eV, 3.6 at 10.1 eV and 3.7 at 11.9 eV.", "The onsets share the error of HSE06's gap. In our tests on crystals other than halides to which it gave 4 to 6 eV, HSE06 missed 14 measured band gaps by 0.4 eV on average, nearly always too narrow, and 28 edges of absorption by as much, either way."]}, "run_times": {"this_property": ["HSE06 single point with band energies (12 atoms, 36 k-points, bands at 3 k-points): 12 s on 16 vCPUs (Intel Xeon).", "r²SCAN single point with independent-particle optics (12 atoms, 150 k-points, 75-point k-mesh for the optics, 83 bands, k·p interpolation between the k-points): 35 s on 4 vCPUs (Intel Xeon).", "r²SCAN single point with independent-particle optics (12 atoms, 150 k-points, 1 k-point for the optics, 24 empty bands): 14 s on 4 vCPUs (Intel Xeon).", "Together these used 6.5 vCPU-minutes."]}}